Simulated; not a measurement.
{"formula": "CoMoO3(SeO3)·H2O", "space_group": "P-1", "property": "infrared spectrum", "method": {"name": "r²SCAN+U (U = 2.3 eV on Co and 2.7 eV on Mo), from the harmonic vibrations at Γ and the Born charges, with those charges from Berry phases, and with the electronic permittivity in HSE06", "program": "dft", "known_error": "In our tests of r²SCAN on 200 measured infrared and Raman lines of 41 crystals, half of the frequencies were within 1.6% and nine in ten within 7%, soft ones worst, but no intensity was compared with a measurement; none of those tests was on a magnet."}, "notes": ["In our tests HSE06's electronic permittivity was 5% below the measured one in MnO, and 7 to 25% below PBEsol+U's in four oxides.", "By symmetry, the optical modes are 33Ag, seen in Raman spectra alone; and 36Au, seen in infrared spectra alone.", "Only a few kinds of bond are examined in naming a mode's motion, so it may also stretch others.", "The lines are at their harmonic, transverse frequencies. Stability away from Γ wasn't calculated. Intensities are areas, averaged over directions and for a mole of the formula as it's written. A relative one has the largest as 100, and is null where symmetry forbids the line. Only the main shares of the kinetic energy are given.", "Harmonic stretches of bonds to H lie several per cent above the real ones.", "The remaining notes are on the crystal's structure and ground state.", "In our tests on oxides, the gap in r²SCAN with a U missed measured ones by 0.5 eV on average, and was about as often too wide as too narrow.", "r²SCAN+U can choose the wrong magnetic order, or give one to a crystal that really has none."], "values": {"infrared_active_lines": 36, "strongest_line_cm-1": 3433, "its_intensity_km_per_mol": 2918, "total_intensity_km_per_mol": 11538, "highest_polar_longitudinal_frequency_cm-1": 3476, "lines": [{"frequency_cm-1": 77, "symmetry": "Ag", "relative_intensity": null, "raman_active": true, "kinetic_energy": "O 79%, Se 16%", "motion": "shifts H₂O groups"}, {"frequency_cm-1": 80, "symmetry": "Au", "relative_intensity": 1, "raman_active": false, "kinetic_energy": "O 68%", "motion": "shifts H₂O groups"}, {"frequency_cm-1": 91, "symmetry": "Au", "relative_intensity": 0, "raman_active": false, "kinetic_energy": "O 48%, Co 36%"}, {"frequency_cm-1": 113, "symmetry": "Ag", "relative_intensity": null, "raman_active": true, "kinetic_energy": "Se 50%, O 47%"}, {"frequency_cm-1": 118, "symmetry": "Au", "relative_intensity": 1, "raman_active": false, "kinetic_energy": "O 34%, Se 24%, Co 22%"}, {"frequency_cm-1": 126, "symmetry": "Ag", "relative_intensity": null, "raman_active": true, "kinetic_energy": "O 41%, Se 30%, Mo 28%"}, {"frequency_cm-1": 132, "symmetry": "Au", "relative_intensity": 0, "raman_active": false, "kinetic_energy": "O 37%, Se 25%, Co 23%"}, {"frequency_cm-1": 140, "symmetry": "Ag", "relative_intensity": null, "raman_active": true, "kinetic_energy": "O 58%, Se 27%"}, {"frequency_cm-1": 149, "symmetry": "Au", "relative_intensity": 4, "raman_active": false, "kinetic_energy": "Co 83%"}, {"frequency_cm-1": 155, "symmetry": "Ag", "relative_intensity": null, "raman_active": true, "kinetic_energy": "Se 49%, O 26%, Mo 24%"}, {"frequency_cm-1": 161, "symmetry": "Au", "relative_intensity": 0, "raman_active": false, "kinetic_energy": "Co 45%, O 35%"}, {"frequency_cm-1": 166, "symmetry": "Au", "relative_intensity": 2, "raman_active": false, "kinetic_energy": "Co 63%, O 25%"}, {"frequency_cm-1": 176, "symmetry": "Au", "relative_intensity": 0, "raman_active": false, "kinetic_energy": "Co 40%, O 32%"}, {"frequency_cm-1": 177, "symmetry": "Ag", "relative_intensity": null, "raman_active": true, "kinetic_energy": "O 65%, Mo 27%"}, {"frequency_cm-1": 181, "symmetry": "Ag", "relative_intensity": null, "raman_active": true, "kinetic_energy": "O 57%, Mo 34%"}, {"frequency_cm-1": 196, "symmetry": "Au", "relative_intensity": 1, "raman_active": false, "kinetic_energy": "O 70%, Co 16%"}, {"frequency_cm-1": 207, "symmetry": "Ag", "relative_intensity": null, "raman_active": true, "kinetic_energy": "O 60%, Mo 26%"}, {"frequency_cm-1": 210, "symmetry": "Au", "relative_intensity": 2, "raman_active": false, "kinetic_energy": "Co 44%, O 35%"}, {"frequency_cm-1": 213, "symmetry": "Au", "relative_intensity": 2, "raman_active": false, "kinetic_energy": "O 46%, Co 40%"}, {"frequency_cm-1": 214, "symmetry": "Ag", "relative_intensity": null, "raman_active": true, "kinetic_energy": "O 79%, Mo 19%"}, {"frequency_cm-1": 234, "symmetry": "Au", "relative_intensity": 4, "raman_active": false, "kinetic_energy": "O 61%, Co 26%"}, {"frequency_cm-1": 234, "symmetry": "Ag", "relative_intensity": null, "raman_active": true, "kinetic_energy": "O 84%"}, {"frequency_cm-1": 247, "symmetry": "Au", "relative_intensity": 8, "raman_active": false, "kinetic_energy": "O 74%, Co 21%"}, {"frequency_cm-1": 249, "symmetry": "Ag", "relative_intensity": null, "raman_active": true, "kinetic_energy": "O 92%"}, {"frequency_cm-1": 276, "symmetry": "Au", "relative_intensity": 5, "raman_active": false, "kinetic_energy": "O 80%"}, {"frequency_cm-1": 281, "symmetry": "Ag", "relative_intensity": null, "raman_active": true, "kinetic_energy": "O 74%, Se 23%"}, {"frequency_cm-1": 282, "symmetry": "Au", "relative_intensity": 4, "raman_active": false, "kinetic_energy": "O 71%"}, {"frequency_cm-1": 303, "symmetry": "Au", "relative_intensity": 6, "raman_active": false, "kinetic_energy": "O 63%, Se 19%"}, {"frequency_cm-1": 309, "symmetry": "Ag", "relative_intensity": null, "raman_active": true, "kinetic_energy": "O 69%, Mo 28%"}, {"frequency_cm-1": 311, "symmetry": "Au", "relative_intensity": 0, "raman_active": false, "kinetic_energy": "O 72%, Co 18%"}, {"frequency_cm-1": 327, "symmetry": "Ag", "relative_intensity": null, "raman_active": true, "kinetic_energy": "O 84%"}, {"frequency_cm-1": 336, "symmetry": "Ag", "relative_intensity": null, "raman_active": true, "kinetic_energy": "O 83%"}, {"frequency_cm-1": 359, "symmetry": "Ag", "relative_intensity": null, "raman_active": true, "kinetic_energy": "O 81%"}, {"frequency_cm-1": 362, "symmetry": "Au", "relative_intensity": 1, "raman_active": false, "kinetic_energy": "O 86%"}, {"frequency_cm-1": 371, "symmetry": "Au", "relative_intensity": 5, "raman_active": false, "kinetic_energy": "O 83%"}, {"frequency_cm-1": 381, "symmetry": "Ag", "relative_intensity": null, "raman_active": true, "kinetic_energy": "O 81%"}, {"frequency_cm-1": 404, "symmetry": "Au", "relative_intensity": 6, "raman_active": false, "kinetic_energy": "O 93%"}, {"frequency_cm-1": 414, "symmetry": "Ag", "relative_intensity": null, "raman_active": true, "kinetic_energy": "O 90%"}, {"frequency_cm-1": 442, "symmetry": "Au", "relative_intensity": 6, "raman_active": false, "kinetic_energy": "O 85%"}, {"frequency_cm-1": 461, "symmetry": "Au", "relative_intensity": 6, "raman_active": false, "kinetic_energy": "O 83%"}, {"frequency_cm-1": 463, "symmetry": "Ag", "relative_intensity": null, "raman_active": true, "kinetic_energy": "O 91%"}, {"frequency_cm-1": 475, "symmetry": "Au", "relative_intensity": 12, "raman_active": false, "kinetic_energy": "O 75%"}, {"frequency_cm-1": 484, "symmetry": "Au", "relative_intensity": 6, "raman_active": false, "kinetic_energy": "O 75%, Co 16%"}, {"frequency_cm-1": 487, "symmetry": "Ag", "relative_intensity": null, "raman_active": true, "kinetic_energy": "O 92%"}, {"frequency_cm-1": 501, "symmetry": "Ag", "relative_intensity": null, "raman_active": true, "kinetic_energy": "O 98%"}, {"frequency_cm-1": 550, "symmetry": "Au", "relative_intensity": 16, "raman_active": false, "kinetic_energy": "H 80%, O 17%", "motion": "turns H₂O groups"}, {"frequency_cm-1": 563, "symmetry": "Au", "relative_intensity": 39, "raman_active": false, "kinetic_energy": "O 84%", "motion": "stretches Mo–O and Se–O"}, {"frequency_cm-1": 623, "symmetry": "Ag", "relative_intensity": null, "raman_active": true, "kinetic_energy": "O 83%", "motion": "stretches Se–O"}, {"frequency_cm-1": 669, "symmetry": "Ag", "relative_intensity": null, "raman_active": true, "kinetic_energy": "O 65%, H 29%", "motion": "stretches Mo–O"}, {"frequency_cm-1": 685, "symmetry": "Au", "relative_intensity": 25, "raman_active": false, "kinetic_energy": "O 84%", "motion": "stretches Mo–O"}, {"frequency_cm-1": 685, "symmetry": "Ag", "relative_intensity": null, "raman_active": true, "kinetic_energy": "O 47%, H 46%"}, {"frequency_cm-1": 736, "symmetry": "Ag", "relative_intensity": null, "raman_active": true, "kinetic_energy": "H 93%", "motion": "turns H₂O groups"}, {"frequency_cm-1": 764, "symmetry": "Au", "relative_intensity": 20, "raman_active": false, "kinetic_energy": "H 68%, O 27%", "motion": "turns H₂O groups"}, {"frequency_cm-1": 767, "symmetry": "Ag", "relative_intensity": null, "raman_active": true, "kinetic_energy": "O 71%", "motion": "stretches Se–O"}, {"frequency_cm-1": 786, "symmetry": "Au", "relative_intensity": 16, "raman_active": false, "kinetic_energy": "O 67%, H 19%", "motion": "stretches Se–O"}, {"frequency_cm-1": 823, "symmetry": "Ag", "relative_intensity": null, "raman_active": true, "kinetic_energy": "H 76%, O 21%", "motion": "turns H₂O groups"}, {"frequency_cm-1": 834, "symmetry": "Au", "relative_intensity": 19, "raman_active": false, "kinetic_energy": "O 79%", "motion": "stretches Se–O"}, {"frequency_cm-1": 837, "symmetry": "Ag", "relative_intensity": null, "raman_active": true, "kinetic_energy": "O 85%", "motion": "stretches Se–O"}, {"frequency_cm-1": 852, "symmetry": "Au", "relative_intensity": 0, "raman_active": false, "kinetic_energy": "H 83%, O 16%", "motion": "turns H₂O groups"}, {"frequency_cm-1": 871, "symmetry": "Au", "relative_intensity": 18, "raman_active": false, "kinetic_energy": "O 84%", "motion": "stretches Mo–O"}, {"frequency_cm-1": 883, "symmetry": "Ag", "relative_intensity": null, "raman_active": true, "kinetic_energy": "O 84%", "motion": "stretches Mo–O"}, {"frequency_cm-1": 932, "symmetry": "Au", "relative_intensity": 11, "raman_active": false, "kinetic_energy": "O 86%", "motion": "stretches Mo–O"}, {"frequency_cm-1": 951, "symmetry": "Ag", "relative_intensity": null, "raman_active": true, "kinetic_energy": "O 88%", "motion": "stretches Mo–O"}, {"frequency_cm-1": 1554, "symmetry": "Au", "relative_intensity": 2, "raman_active": false, "kinetic_energy": "H 93%", "motion": "bends H₂O groups"}, {"frequency_cm-1": 1566, "symmetry": "Ag", "relative_intensity": null, "raman_active": true, "kinetic_energy": "H 93%", "motion": "bends H₂O groups"}, {"frequency_cm-1": 3317, "symmetry": "Au", "relative_intensity": 45, "raman_active": false, "kinetic_energy": "H 95%", "motion": "stretches O–H"}, {"frequency_cm-1": 3319, "symmetry": "Ag", "relative_intensity": null, "raman_active": true, "kinetic_energy": "H 95%", "motion": "stretches O–H"}, {"frequency_cm-1": 3424, "symmetry": "Ag", "relative_intensity": null, "raman_active": true, "kinetic_energy": "H 93%", "motion": "stretches O–H"}, {"frequency_cm-1": 3433, "symmetry": "Au", "relative_intensity": 100, "raman_active": false, "kinetic_energy": "H 92%", "motion": "stretches O–H"}]}, "structure": {"cell": {"a": 4.973, "b": 6.622, "c": 8.876, "alpha": 91.04, "beta": 97.75, "gamma": 110.07}, "sites": [["Co", "1a", 0, 0, 0], ["Co", "1h", 0.5, 0.5, 0.5], ["Mo", "2i", 0.2056, 0.9052, 0.6056], ["H", "2i", 0.3839, 0.3644, 0.1365], ["H", "2i", 0.4624, 0.7411, 0.9809], ["Se", "2i", 0.1405, 0.6885, 0.2415], ["O", "2i", 0.1459, 0.9583, 0.7864], ["O", "2i", 0.1636, 0.1897, 0.5103], ["O", "2i", 0.2153, 0.7839, 0.0735], ["O", "2i", 0.2687, 0.6619, 0.6048], ["O", "2i", 0.3341, 0.5261, 0.2776], ["O", "2i", 0.3677, 0.9145, 0.3712], ["O", "2i", 0.3571, 0.256, 0.0541]], "relaxed_in": "r²SCAN+U (U = 2.3 eV on Co and 2.7 eV on Mo)", "starting_structure": "a measured one from the Crystallography Open Database"}, "ground_state": {"method": "r²SCAN+U", "program": "dft", "energy_above_hull_meV_per_atom": 0, "magnetic_order": "antiferromagnetic"}, "notes_on_the_results": {"notes": ["The Born charges, as means over directions and each element's atoms, are 2.48 for Co, 5.05 for Mo, 0.73 for H, 2.83 for Se and −1.69 for O. A line's dipole needn't follow from the mean Born charges, since their principal values run from 1.95 to 3.03 for Co, from 4.06 to 6.46 for Mo, from 0.25 to 1.51 for H, from 1.55 to 3.59 for Se and from −3.76 to −0.55 for O."]}, "run_times": {"this_property": ["r²SCAN+U finite-difference Γ-point phonons with their ground state (48 atoms, 36 k-points, spin-polarised): 89 min on 16 vCPUs (AMD EPYC).", "r²SCAN+U single point with Berry-phase polarisation, 73 runs (48 atoms, 54 k-points, spin-polarised): 35 s to 2.2 min each on 16 vCPUs (AMD EPYC), summing to 2.1 h.", "HSE06 single point (48 atoms, 12 k-points, spin-polarised): 48 min on 16 vCPUs (AMD EPYC).", "HSE06 DFPT permittivity and Born charges with their ground state (48 atoms, 12 k-points, further k-points of its own for the field's response, spin-polarised): 17 min on 32 vCPUs (AMD EPYC).", "Together these used 79 vCPU-hours."]}}